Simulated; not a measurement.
{"formula": "AgPO3", "space_group": "P2_1/c", "property": "point defect", "of": {"defect": "interstitial Li"}, "method": {"name": "HSE06 supercell at one k-point, with the atoms held where r²SCAN left them after a search in PBEsol, and corrected for its size", "program": "VASP 6.6.1, with our DFT code for the band gap and the permittivities, and pydefect 0.10.1 for the correction"}, "notes": ["Charges from +1 to −1 were calculated, in a supercell of 80 atoms whose images lie 10.4 Å apart. There, at one mean-value k-point, away from Γ, VASP relaxed seven defect structures with PBEsol, and then, with r²SCAN, the best at each charge that the defect held. A relaxation stops, often at its first step in the second functional, once it is predicted to gain under 4 meV more in the first or 8 meV in the second, and that gain is counted. One that runs out of steps may have up to 50 meV left. The size correction (after Kumagai and Oba) uses a static permittivity of 7.1 to 10.5 by axis.", "Only its likeliest places were calculated, so a lower one may have been missed. Only the nearest neighbours are listed, so longer bonds may be left out.", "The remaining notes are on the crystal's structure and ground state.", "A crystal with this formula and space group has been made, but this one began from another, predicted structure, and needn't have the same arrangement of atoms.", "r²SCAN puts Cu's and Ag's filled d levels too high, so such a compound's gap is typically 0.8 to 1.5 eV too narrow, and can close."], "caution": "Some of these results are doubtful; see the notes after them.", "values": {"host_band_gap_eV": 3.82, "stable_charges": [1, 0], "further_charges_may_be_stable": true, "transition_levels": [{"charges": "+1/0", "above_valence_band_eV": null, "below_conduction_band_eV": null}]}, "structure": {"cell": {"a": 5.825, "b": 4.278, "c": 11.272, "beta": 109.72}, "sites": [["Ag", "4e", 0.1685, 0.139, 0.4222], ["P", "4e", 0.3563, 0.6277, 0.6709], ["O", "4e", 0.1174, 0.4928, 0.6679], ["O", "4e", 0.4335, 0.6309, 0.2868], ["O", "4e", 0.3842, 0.7256, 0.0565]], "relaxed_in": "r²SCAN", "starting_structure": "a calculated one from the Alexandria database"}, "ground_state": {"method": "r²SCAN", "program": "our DFT code", "energy_above_hull_meV_per_atom": 14, "magnetic_order": "none"}, "notes_on_the_results": {"notes": ["VASP then ran HSE06 on two of the defect's structures and on the perfect cell, with the atoms held. Those are the states that were stable in r²SCAN or might become so, and the hybrid hasn't tested any other charge. The valence-band top is the perfect cell's highest level, moved by r²SCAN's step from its k-point to the true top, and the gap of 3.8 eV is HSE06's by our DFT code.", "As the Fermi level rises through the gap, the defect's charge goes from +1 to 0. (+1/0) isn't settled: at a charge of 0, the study in r²SCAN, with self-interaction taken out, traps its electron, and the hybrid binds it less than that study does, and by under 0.6 eV if at all, on a structure from that study. It isn't known whether the defect can turn negative.", "Counting from the valence-band top, the study from r²SCAN's energies, in the same gap, has (+1/0) at 3.14 eV. That study's energy at a charge of 0 isn't plain r²SCAN's, whose self-interaction tends to spread a carrier. The trapped electron's energy is taken from its orbital, as calculated in the same structure without that carrier.", "At a charge of +1, it has 3 O at 1.83 to 2.00 Å, and 2 Ag atoms have moved 0.6 to 0.7 Å away from it.", "With self-interaction taken out, the study in r²SCAN traps an electron 0.68 eV from the conduction-band bottom, at a charge of 0. Methods can differ by half an eV or more on such a carrier, even on one structure.", "These further numbers aren't settled. A state at a charge of 0 isn't counted, since a carrier is bound less than in r²SCAN with its self-interaction taken out. If it is counted, then by HSE06's own states, at +1 and 0, (+1/0) lies 0.01 eV below the conduction-band bottom.", "No starting structure put a second electron into the first one's distortion, so a state with two may lie lower than any here, which would deepen its level or add one.", "HSE06 often makes so wide a gap too narrow, by a few tenths of an eV or, in the widest, by over 2 eV, so levels may lie further from one edge or both than is given, and one just inside the true gap may be missed.", "The remaining notes are on the crystal's structure and ground state.", "The crystal's relaxation moved far from the starting structure.", "The crystal lies 14 meV per atom above another structure of this formula, a measured one (COD 2229539) in space group P2_1/c too but with its atoms arranged differently."], "on_the_method": {"known_error": "This sort of defect wasn't checked systematically, but donors' levels deeper than 0.1 eV were 0.3 eV from measured ones on average, and anion vacancies' 0.5 eV."}}, "run_times": {"this_property": ["Our DFT code, r²SCAN single point (20 atoms, 36 k-points): 13 s on 4 vCPUs (Intel Xeon).", "Our DFT code, r²SCAN single point (20 atoms, 150 k-points): 10 s on 16 vCPUs (Intel Xeon).", "Our DFT code, HSE06 single point (20 atoms, 40 k-points): 70 s on 16 vCPUs (Intel Xeon).", "Our DFT code, r²SCAN single point with band energies (20 atoms, 80 k-points, bands at 4 k-points): 25 s on 4 vCPUs (Intel Xeon).", "Our DFT code, r²SCAN DFPT Γ-point phonons, permittivity and Born charges with their ground state (20 atoms, 60 k-points, further k-points of its own for the field's response): 87 s on 16 vCPUs (Intel Xeon).", "pydefect, finite-size charge corrections, 11 runs: 1 to 3 s each on 4 vCPUs, summing to 19 s.", "Its runs, timed or not, include those on the perfect crystal, and the semilocal search for the defect's structures."]}}